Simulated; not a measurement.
{"material": "amorphous Nb₂Si₂O₉ on 4H-SiC", "family": "amorphous insulators on GaN and silicon carbide", "design": {"channel": "4H-SiC", "host": "Nb", "guest": "Si", "share": 0.5, "nitrogen": 0}, "what": "band alignment of amorphous Nb₂Si₂O₉ on 4H-SiC(0001)", "method": "The line-up is the mean of 10 stacks in r²SCAN, and the insulator's edges are the median of 6 vibrating cells in dielectric-dependent PBE0. All were quenched with the learned potential PET-MAD. The channel's edges are HSE06's, with spin–orbit coupling. The code is our DFT code, but for the channel's lattice and spin–orbit shift and the permittivity, which are VASP's. The interfaces are abrupt, with no interlayer. A stack has a gap if r²SCAN gives it over 0.3 eV at its one k-point. The others are averaged in, and the barriers are unsound if they are the majority. VASP is version 6.6.1, in our patched build r9 for the channel, and our patched build r10 for the permittivity. Stacks and cells of the glass are tested by their structures, with limits of our own, and those that fail are left out of the means. A stack fails if no chain of bonds leads through its insulator, if it holds a molecule of N₂, or if it partly crystallised. A cell of the glass fails for either of the last two reasons, and also counts as partly crystallised if neighbouring cations' bond-order vectors q₆ overlap by over 0.5 on average. One with a bond between two anions is also run in r²SCAN on 2×2×2 k-points, and fails unless it has a gap of at least 0.5 eV there. Any that fail several tests are counted under only one. The method's own check against measurements was made without these tests. In 4 of the 6 cells of the glass that count, the conduction edge passes over a different number of empty levels in the snapshot than at rest, so its shift with the vibrations is partly a change of level. PET-MAD gives forces in two ways, as the gradient of its energy and by a quicker direct prediction, which needn't agree with it. The glass alone was quenched with the gradient. The stacks, and the glasses in the method's own check against measurements, were quenched with the direct forces. On average, the middles of the stacks' films are 85% as dense as the glass. The optical permittivity is from r²SCAN in VASP.", "check_against_measurements": {"summary": "Barriers for holes were compared with 18 photoemission values from three groups, mostly of simple oxides on GaN. A change of insulator within one group's values was 0.63 eV off, against 1.03 eV for predicting no change, but among the metal oxides alone it was hardly better than predicting no change. Barriers for electrons failed the same check (1.6 eV off, no better than no change), and oxynitrides, the interface's own dipole and the other properties are unchecked.", "properties": {"barrier for holes": {"bar": "missed, with an error in a change of 0.63 eV, where 0.5 was allowed and predicting no change gives 1.03", "least_change_taken_as_resolved": "0.65 eV"}}, "failed": {"barrier for electrons": "an error in a change of 1.63 eV, against a bar of 0.50 and 1.60 for predicting no change"}}, "known_limit": "Against 12 measured cases on GaN and SiC, ten of this method's conduction edges were within about 0.8 eV, as often high as low. MgO's was about 3 eV too low, and that of an oxide of Al and Ti 1.5 eV too high. So a change in the barrier for electrons between insulators was no better than predicting none.", "caveats": ["By our own rule, a cell is partly crystallised if its cations' strongest Bragg peak is over half a perfect crystal's. Glassy ones have 0.15 to 0.4 of it, and some lie between.", "The hybrid's gaps of these glasses can miss those of real films by about 2 eV either way. Silica's is 9.9 eV against a measured 8.9 (Afanas'ev and Stesmans, 2000), and MgO's barriers on GaN are 2.3 eV for holes and 0.1 for electrons, against a measured 1.2 and 2.8 (Supardan and colleagues, 2019)."], "against_photoemission": "This very pair wasn't compared. In the check's SiO₂ on 4H-SiC, the insulator's conduction edge over the channel's valence edge is 0.13 eV above one group's measured value, and the barrier for holes is 0.88 eV above one group's measured value. This design may miss by another amount.", "percent_of_stacks_with_a_gap": 100.0, "channel_gap_ev": 3.137, "values": {"electron_barrier_ev": 0.53, "hole_barrier_ev": 2.524, "insulator_gap_ev": 6.191, "density_g_cm3": 3.014, "optical_permittivity": 2.962}, "standard_errors_of_sampling": {"electron_barrier_ev": 0.103, "hole_barrier_ev": 0.078, "insulator_gap_ev": 0.124, "density_g_cm3": 0.032, "optical_permittivity": 0.029}, "tests_of_the_structures": {"stacks": {"calculated": 10, "passed": 10}, "cells_of_the_glass": {"calculated": 6, "passed": 6}}, "definitions": "The barrier for holes is the channel's valence edge less the insulator's, and that for electrons is the insulator's conduction edge less the channel's. By our own rule, the glass's valence edge passes over one filled level for every 20 anions, which in oxides usually puts it 0.2 to 0.7 eV under the highest, and with nitrogen can put it further. Its conduction edge passes over up to as many empty levels that are spread over fewer than ten atoms.", "run_times": ["r²SCAN and HSE06 on the channel's crystal in our DFT code (8 atoms): 8 s on 16 vCPUs (Intel Xeon).", "melt and quench of the insulator on the channel with PET-MAD, 10 runs (284 atoms): 735 to 2,336 s each on 16 vCPUs (AMD EPYC, Intel Xeon).", "r²SCAN relaxation of the stack in our DFT code, 10 runs (380 atoms): 230 to 624 s each on 16 vCPUs (AMD EPYC, Intel Xeon).", "melt, quench and vibrations of the glass with PET-MAD, on its energy's gradient, 6 runs (104 atoms): 1,958 to 2,135 s each on 4 vCPUs (Intel Xeon).", "r²SCAN relaxation of the glass in our DFT code, 6 runs (104 atoms): 126 to 1,464 s each on 16 vCPUs (AMD EPYC, Intel Xeon).", "levels of the glass in our DFT code, once with HSE06 and twice with dielectric-dependent PBE0, 6 runs (104 atoms): 241 to 674 s each on 16 vCPUs (AMD EPYC, Intel Xeon)."]}